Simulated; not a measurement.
{"formula": "Ag5Au", "space_group": "P-62m", "property": "Bader charges", "method": {"name": "r²SCAN, with Bader's analysis of the density", "program": "our DFT code", "known_error": "In our tests on over 100 crystals, our DFT code's and VASP's mean charges of an element differed by 0.01 e in the median, and by about 0.3 e at most, in perchlorates, where our DFT code's match a calculation with all the electrons."}, "notes": ["A Bader charge is not an oxidation state: in a salt it's usually smaller, and in an alloy it also counts how the atoms share the space.", "Our own script averages the atoms' charges, and gives any maximum of the density on a bond between two like atoms of a non-metal or metalloid to those atoms.", "Electrons between the atoms, as in an electride, count as an atom's unless the density has a maximum there.", "The values leave out spin–orbit coupling."], "structure": {"cell": {"a": 5.016, "c": 4.779}, "sites": [["Ag", "2c", "1/3", "2/3", 0], ["Ag", "3g", 0.3322, 0, 0.5], ["Au", "1a", 0, 0, 0]], "relaxed_in": "r²SCAN", "starting_structure": "a calculated one from the Alexandria database"}, "values": {"mean_charges_e": {"Ag": 0.07, "Au": -0.37}, "mean_basin_volumes_Å3": {"Ag": 16.8, "Au": 19.9}}, "ground_state": {"method": "r²SCAN", "program": "our DFT code", "energy_above_hull_meV_per_atom": 7, "magnetic_order": "none"}, "run_times": {"this_property": ["Our DFT code, r²SCAN single point with Bader charges (6 atoms, 1,100 k-points): 16 s on 4 vCPUs (AMD EPYC)."]}}